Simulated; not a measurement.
{"formula": "ScS0.5As0.5", "space_group": "Fm-3m", "property": "random alloy", "of": {"alloy": "ScS1-xAsx", "x": 0.5}, "method": {"name": "r²SCAN on a special quasirandom cell of 60 atoms, at 0 K and without the entropy of mixing", "program": "The DFT code, and icet 4.0 for the arrangement", "known_error": "We have no test on such alloys, and in our tests on eight alloys of two metals, the mixing energy missed the measured or fitted one by 17 meV per atom on average, and by 48 in Cu–Au."}, "notes": ["Neither end member was found to have moments, and the cell was calculated without spin.", "The distances are means over each shared site's 6 nearest atoms."], "structure": {"cell": {"a": 5.348}, "sites": [["Sc", "4a", 0, 0, 0], [{"S": 0.5, "As": 0.5}, "4b", 0.5, 0.5, 0.5]], "relaxed_in": "r²SCAN", "starting_structure": "one between the relaxed ScS and ScAs, both begun in the structure of ScS, which is a calculated one from the Materials Project"}, "values": {"mixing_energy_meV_per_atom": -20.3, "interaction_parameter_eV_per_shared_site": -0.163, "formation_energy_eV_per_atom": -1.871, "density_g_per_cm3": 4.27, "volume_Å3_per_atom": 19.12, "volume_above_vegards_law_percent": 0.4, "mean_nearest_neighbour_distances_Å": {"Sc–S": 2.67, "Sc–As": 2.68}}, "ground_state": {"method": "r²SCAN", "program": "dft", "energy_above_hull_meV_per_atom": 8}, "notes_on_the_results": {"notes": ["Among measured and predicted phases the hull is of Sc3As2S (Immm) and ScS (P6_3/mmc), and lies 28 meV per atom below the end members in this structure, from which the mixing energy is taken.", "The mixing energy takes the end members on the cell's own k-points, and would be −20.5 meV per atom with them on their usual meshes. In our tests on small cells of metals, the k-points left errors of up to 4 meV per atom in the mixing energy.", "The structure is the supercell's average, in ScS's symmetry, and the atoms lie up to 0.05 Å from its sites. A learned potential took the relaxation's first steps, and DFT finished it.", "The formation energy is relative to hcp Sc (ferromagnetic in r²SCAN, unlike the real metal; the moments lower that metal by about 40 meV per Sc atom), orthorhombic S₈ and black As (not its usual form).", "Another structure of this formula, one built by analogy with a form of Y₂AsS, in space group R-3m, lies 1 meV per atom below the crystal, which counts as a tie, and has nearly the same volume."]}, "run_times": {"this_property": ["r²SCAN single point, 4 runs (2 atoms): from 3 s (12×12×12 k-mesh, spin-polarised, light settings) to 4 s (6×6×6 k-mesh, spin-polarised) on 4 vCPUs (AMD EPYC), summing to 13 s.", "r²SCAN relaxation, 2 runs (2 atoms, 4 steps): 4 s (14×14×14 k-mesh) and 5 s (18×18×18 k-mesh) on 4 vCPUs (AMD EPYC).", "r²SCAN single point with band energies (2 atoms, 11×11×11 k-mesh, bands at 199 k-points): 4 s on 4 vCPUs (AMD EPYC).", "The learned potential PET-MAD, first guess at the structure, which DFT may not use (2 atoms): 18 s on 4 vCPUs (AMD EPYC).", "r²SCAN single point, 6 runs (2 atoms): from 4 s (11×11×11 k-mesh, light settings) to 12 s (2,880 k-points) on 4 vCPUs (AMD EPYC), summing to 39 s.", "r²SCAN single point (60 atoms, 96 k-points): 3.1 min on 16 vCPUs (AMD EPYC).", "r²SCAN relaxation, 2 runs (2 atoms, 4 steps): 8 s (13×13×13 k-mesh) and 9 s (17×17×17 k-mesh) on 4 vCPUs (AMD EPYC).", "r²SCAN relaxation (60 atoms, 48 k-points, 4 steps): 3.4 min on 16 vCPUs (AMD EPYC).", "r²SCAN single point with band energies (2 atoms, 10×10×10 k-mesh, bands at 177 k-points): 4 s on 4 vCPUs (AMD EPYC).", "The learned potential PET-MAD, relaxations of the shaken end members, with the choice of their supercell (60 atoms): 26 s on 4 vCPUs (Intel Xeon).", "icet and the learned potential PET-MAD, search for a special quasirandom structure, and its relaxation to start DFT from (60 atoms): 19 s on 4 vCPUs (Intel Xeon).", "Together these used 1.9 vCPU-hours.", "Its runs, timed or not, include those on its pure end members."]}}